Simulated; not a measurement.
{"film": "amorphous In–Ga–Zn oxide (In:Ga:Zn = 1:3:6)", "defect": "an oxygen vacancy", "method": "Plane-wave PAW DFT in VASP 6.6.1, with the potentials In_d, Ga_d_GW, Zn, O and H, at 450 eV, in a periodic amorphous cell of about 72 metal atoms, made self-consistent at the one k-point (¼, ¼, ¼). Each run begins with a rough one in PBEsol, which in a charged cell gives a BRMIX warning, as it starts from neutral atoms. Every run is a single point at a structure that r²SCAN relaxed in our DFT code, in a cell that a learned potential had quenched. A defect's structure is a minimum from a search about one site. It needn't be the lowest there, nor its charge the stable one. The cell has one defect for about 100 O, and a uniform background cancels any charge. Its O are matched to the perfect film's by the least movement, which also names any vacant site, and a distance from the defect is from the nearest of that site and its H. r²SCAN and LAK are meta-GGAs, and HSE06 is a screened hybrid. A quadrupole coupling, as NMR sees it, is C_Q = eQV_zz/h, where V_zz is the largest principal value in size of the electric field gradient at the nucleus, with the atoms at rest and no spin. η is that tensor's asymmetry, from 0 to 1, and near 1 the sign of C_Q means little. Q is 2.85783 for ²H, −25.58 for ¹⁷O, 772 for ¹¹⁵In, 107 for ⁷¹Ga and 122 for ⁶⁷Zn, in mb (Pyykkö, Mol. Phys. 116, 1328, 2018), the last good to 8%. The cores are frozen, so their polarisation is left out. The atoms described are any H, any hydroxyl's O, the nearest metal to any H on metal and, where electrons are trapped, the nearby metal or pair of metals whose spheres gain most s electrons in r²SCAN. Beside an H, those must also match the metals that hold the electrons in our DFT code. If that leaves no O or no metal, the most changed one is added, which is that within 4 Å whose 1s level the defect moves most, up or down. In, Ga and Zn count as bonded to O within 2.65, 2.35 and 2.5 Å, and to H within 2.45, 2.2 and 2.25, and H to O within 1.3.", "film's_making": "The film is modelled by 8 cubic, periodic and stoichiometric cells of 154 atoms, with no surface and no hydrogen of their own. A learned potential cooled each from a melt, at 10 K/ps from 1,900 to 700 K, at no pressure. r²SCAN relaxed the cells to zero pressure, though a cube keeps a shear stress of about 1 GPa, and aged them: it put a vacancy (neutral, and +2) or a proton at each O, or a hydride beside each metal atom, relaxed, undid that and relaxed again, and kept any form that was over 0.04 eV lower with no O–O or metal–metal bond. A wider search can still find lower ones. A sputtered or ALD film isn't made so, and its structure may differ.", "known_errors": "Against PySCF's r²SCAN with all electrons in 11 small molecules, the gradients at In, Ga and Zn were on average 10 to 12% too small with the usual potentials, and 2 to 4% with semicore ones, which free the next s and p shells. With either they were about 4% too small at O, and 3% too large at H. In four cells of amorphous InGaZnO₄, semicore potentials raised In's by 10%, Ga's by 9% and Zn's by 4%. No value here is corrected for that. In five defects' cells with the usual potentials, a cutoff of 600 eV or four k-points moved an element's in r²SCAN by under 1% on average. No larger cell was tried, and no second code has repeated a film.", "lab_check": "Against seven measured couplings of Zn, Ga and O in crystalline oxides and hydroxides, r²SCAN's median miss was 20%, which misses our bar of 15%, LAK's 20% and HSE06's 18%. r²SCAN's were 20 to 26% too small at three Ga, 43% at the one Zn, and up to 17% too large at three O. With semicore potentials, which we tried afterwards, its median miss was 18%. We found none at In or H, or in a film.", "series": "Quadrupole couplings: oxygen vacancies in amorphous In–Ga–Zn oxide (In:Ga:Zn = 1:3:6)", "cell": {"name": "cell 4, site 107", "atoms_with_no_defect": "In7 Ga21 Zn42 O84", "side_Å": 12.47, "film's_density_g/cm³": 5.44}, "charge": "0", "metals_about_the_vacant_site_in_the_perfect_film": "GaZn3", "atoms_within_4_Å_of_the_defect_or_described_below,_by_their_numbers_in_this_cell,_xyz_in_Å": "the vacant site: 0.00 0.00 0.00; Zn 34: -0.58 1.00 1.01; Zn 42: -0.93 -0.47 -1.15; Zn 48: 0.97 1.31 -0.93; O 134: 0.44 -1.87 -1.56; O 84: 1.57 -1.21 1.60; Ga 24: 1.27 -2.26 0.07; O 138: -1.46 -0.63 2.22; O 150: -2.34 -1.77 -0.30; O 117: 2.54 0.19 -1.69; Zn 33: -0.12 -1.98 2.32; O 98: 0.45 1.52 2.65; Ga 10: -2.99 -0.47 1.04; O 130: -1.75 0.45 -2.65; O 76: -2.57 1.54 1.40; O 77: -0.06 -3.31 0.86; Zn 36: 1.68 -1.02 -2.95; O 71: 0.66 2.41 -2.57; Zn 39: 3.57 -0.52 -0.20; O 151: 2.35 2.70 -0.53; In 1: 2.40 0.40 2.90; O 145: 3.57 1.03 1.18; Zn 50: -0.98 0.64 3.75; Ga 9: -1.80 -3.54 0.22", "about_this_form": ["The film doesn't go back once this defect is undone, so its changes include a lasting rearrangement."], "nuclei": [{"nucleus": "¹⁷O of atom 130", "is": "the most changed O within 4 Å", "neighbours_(and_how_many_O_each_metal_has)": "Zn at 1.88 Å (4 O), Zn at 1.94 Å (3 O), In at 2.11 Å (5 O), Zn at 2.41 Å (5 O)", "from_the_defect_Å": 3.21, "in_the_perfect_film": "Zn at 1.90 Å (4 O), Zn at 1.92 Å (4 O), Zn at 2.14 Å (4 O), In at 2.15 Å (5 O)", "moved_from_there_Å": 0.49, "in_the_perfect_film_in_r²SCAN": {"C_Q_MHz": -3.11, "η": 0.49}, "C_Q_MHz": {"r²SCAN": 4.21, "LAK": 3.98, "HSE06": 4.37}, "η": {"r²SCAN": 0.48, "LAK": 0.46, "HSE06": 0.51}}, {"nucleus": "⁶⁷Zn of atom 34", "is": "a metal with a share of the trapped electrons", "neighbours": "O at 2.00, 2.11 and 2.21 Å; nearest metal Zn at 2.50 Å", "from_the_defect_Å": 1.53, "in_the_perfect_film": "O at 1.94, 2.00, 2.01 and 2.09 Å; nearest metal Zn at 2.80 Å", "moved_from_there_Å": 0.88, "s_electrons_gained_in_r²SCAN": 0.11, "in_the_perfect_film_in_r²SCAN": {"C_Q_MHz": 16.5, "η": 0.48}, "C_Q_MHz": {"r²SCAN": 22.4, "LAK": 23.3, "HSE06": 23.5}, "η": {"r²SCAN": 0.84, "LAK": 0.85, "HSE06": 0.89}}, {"nucleus": "⁶⁷Zn of atom 48", "is": "a metal with a share of the trapped electrons", "neighbours": "O at 1.99, 2.00 and 2.07 Å; nearest metal Zn at 2.50 Å", "from_the_defect_Å": 1.88, "in_the_perfect_film": "O at 1.92, 1.97, 2.01 and 2.15 Å; nearest metal Zn at 2.89 Å", "moved_from_there_Å": 0.1, "s_electrons_gained_in_r²SCAN": 0.08, "in_the_perfect_film_in_r²SCAN": {"C_Q_MHz": 25.0, "η": 0.67}, "C_Q_MHz": {"r²SCAN": -15.3, "LAK": -16.2, "HSE06": -16.8}, "η": {"r²SCAN": 0.82, "LAK": 0.77, "HSE06": 0.74}}], "other_atoms_within_4_Å": {"columns": "the atom (and its neighbours), its distance from the defect in Å, C_Q in MHz in the perfect film in r²SCAN, the same here in r²SCAN, LAK and HSE06, and η here in r²SCAN", "rows": ["Zn 42 (3 O, was 4 O) 1.55 13.9 -16.1 -15.9 -16.1 0.64", "O 134 (GaZn3) 2.48 -2.49 2.16 2.13 -2.25 1.00", "O 84 (InGaZn, was InGaZn2) 2.54 -2.26 4.83 4.52 5.05 0.88", "Ga 24 (4 O, was 5 O) 2.60 15.4 26.3 26.2 27.2 0.07", "O 138 (GaZn3) 2.73 4.59 -3.26 -3.08 -3.41 0.63", "O 150 (Ga3Zn, was Ga2Zn) 2.95 5.00 -3.77 -3.62 -3.91 0.42", "O 117 (Zn4) 3.06 2.04 -2.38 -2.22 -2.49 0.27", "Zn 33 (4 O) 3.06 -16.3 14.8 15.2 15.0 0.67", "O 98 (InGaZn2) 3.09 -2.46 -1.74 -1.64 -1.84 0.85", "Ga 10 (5 O, was 4 O) 3.20 17.6 -11.8 -12.1 -12.4 0.56", "O 76 (GaZn3, was GaZn2) 3.31 5.79 4.37 4.09 4.55 0.50", "O 77 (Ga2Zn) 3.42 4.53 -4.52 -4.34 -4.65 0.74", "Zn 36 (4 O) 3.54 13.9 15.5 16.0 16.0 0.67", "O 71 (InZn2, was InZn3) 3.58 4.47 4.12 3.61 4.41 0.61", "Zn 39 (4 O) 3.61 36.7 28.9 29.5 29.2 0.58", "O 151 (InZn3) 3.62 -3.24 -1.96 -1.83 -2.10 0.48", "In 1 (6 O) 3.78 164 -127 -126 -134 0.18", "O 145 (In2Zn2) 3.89 1.99 2.85 2.78 2.95 0.69", "Zn 50 (4 O, was 6 O) 3.92 -16.9 23.0 23.5 23.3 0.34", "Ga 9 (4 O) 3.98 -14.0 -17.7 -17.6 -18.4 0.44"]}, "run_times": ["r²SCAN ground state, with core levels and field gradients, in VASP, 2 runs (153 to 154 atoms): 467 to 477 s each on 16 vCPUs (Intel Xeon).", "LAK ground state, with core levels and field gradients, in VASP (153 atoms): 520 s on 16 vCPUs (Intel Xeon).", "HSE06 ground state, with core levels and field gradients, in VASP (153 atoms): 2,564 s on 16 vCPUs (AMD EPYC)."]}